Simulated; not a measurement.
{"formula": "CsRbNpO4", "space_group": "I4mm", "property": "relaxed structure and formation energy", "method": {"name": "r²SCAN+U (U = 1 eV on Np)", "program": "dft", "known_error": "On 18 oxides and halides of Np and Pu in our tests, each left out of the fit of its elements' energies, it missed measured formation enthalpies by 0.04 eV per atom on average, but, partly against estimated enthalpies, it put some halides 0.05 to 0.27 too low."}, "notes": ["A learned potential took the relaxation's first steps, and DFT finished it. No distortion of lower symmetry was looked for, except any that an order of spins or orbitals brings, so the crystal may be unstable against one.", "The values with spin–orbit coupling rest on a further run, with no atom moved and the spins started along c. All the others leave it out.", "The hull is built from a list of measured and predicted phases of these elements, in the same method. Most of those were relaxed by a learned potential and then loosely by DFT, which in a few left the potential's cell as it was.", "The energies of the metals with a U, and of O₂, F₂ and Cl₂, each have a shift that is fitted to measured formation enthalpies.", "A label such as O1 counts that element's sites, in the structure's order.", "The formation energy is relative to bcc Cs, bcc Rb, Np's fitted energy and O₂'s fitted energy.", "Our list of phases has no other structure of this formula, so none was compared.", "The moments on neptunium are the spins alone, without the orbital moment, which opposes the spin and is usually as large or larger. The real moments on neptunium, and their order, may be quite different, or they may vanish.", "Neptunium has no stable isotope, so this crystal is radioactive.", "Its gap is called direct or indirect in the zone of the magnetic cell, which is twice as large as the crystal's primitive cell and folds its bands.", "The formation energy isn't corrected for spin–orbit coupling.", "In our tests on NpO₂ and PuO₂, the gap in r²SCAN+U was 0.9 to 1.4 eV too narrow (against the measured gaps in McCleskey et al., J. Appl. Phys. 113, 013515, 2013).", "With spin–orbit coupling a gap in r²SCAN+U is usually too narrow, so it needn't be nearer the real one than the gap without.", "r²SCAN+U can choose the wrong magnetic order, or give one to a crystal that really has none."], "caution": "Some of these results are doubtful; see the notes after them.", "values": {"formation_energy_eV_per_atom": -2.647, "energy_above_hull_meV_per_atom": 5, "band_gap_eV": 2.14, "gap_is_direct": true, "least_direct_gap_eV": 2.14, "density_g_per_cm3": 6.25, "volume_Å3_per_atom": 19.7, "magnetic_order": "antiferromagnetic", "kind_of_order_is_decided_in_this_method": true, "net_moment_μB_per_formula_unit": 0.0, "band_gap_with_spin_orbit_eV": 1.41, "dimensions_of_bonding": 3, "is_polar": true, "nearest_neighbours_Å": {"Np–O": 1.9, "Rb–O": 3.02, "Cs–O": 3.04}, "neighbours": {"Cs": "9 O (1 at 3.04, 4 at 3.11 and 4 at 3.19 Å)", "Rb": "9 O (4 at 3.02, 4 at 3.09 and 1 at 3.25 Å)", "Np": "6 O (2 at 1.90 and 4 at 2.18 Å, the nearest two 180° apart) [NpO₆ octahedron, uneven bonds]", "O1": "1 Np at 1.90 Å, 4 Cs at 3.11 Å and 1 Rb at 3.25 Å", "O2": "1 Np at 1.90 Å, 1 Cs at 3.04 Å and 4 Rb at 3.09 Å", "O3": "2 Np at 2.18 Å (179° apart), 2 Rb at 3.02 Å and 2 Cs at 3.19 Å"}, "shortest_distances_of_other_pairs_Å": {"Rb–Np": 3.73, "Cs–Np": 3.85}, "lowest_mixture_of_other_formulas": [{"formula": "Cs2NpO4", "space_group": "I4/mmm", "share_of_atoms": 0.5, "formation_energy_eV_per_atom": -2.649, "structure_is_from": "the Materials Project"}, {"formula": "Rb2NpO4", "space_group": "I4/mmm", "share_of_atoms": 0.5, "formation_energy_eV_per_atom": -2.655, "structure_is_from": "the Materials Project"}], "energy_above_that_mixture_meV_per_atom": 5}, "structure": {"cell": {"a": 4.361, "c": 14.505}, "sites": [["Cs", "2a", 0, 0, 0], ["Rb", "2a", 0, 0, 0.3041], ["Np", "2a", 0, 0, 0.6594], ["O", "2a", 0, 0, 0.5284], ["O", "2a", 0, 0, 0.7903], ["O", "4b", 0, 0.5, 0.1603]], "relaxed_in": "r²SCAN+U (U = 1 eV on Np)", "before_relaxation": {"source": "a calculated one from the Alexandria database", "space_group": "I4mm", "cell": {"a": 4.381, "c": 14.837}, "sites": [["Cs", "2a", 0, 0, 0], ["Rb", "2a", 0, 0, 0.3032], ["Np", "2a", 0, 0, 0.6594], ["O", "2a", 0, 0, 0.5294], ["O", "2a", 0, 0, 0.7895], ["O", "4b", 0, 0.5, 0.1601]]}}, "notes_on_the_results": {"notes": ["Through its 6 O, Np shares corners with 4 Np (Np–O–Np 179°). That count leaves out Cs and Rb.", "Occupations of the f shells' natural orbitals, out of 1 for each spin, with U = 1 eV on Np: Np, majority 1.00, 0.52, 0.28 × 2, 0.15 × 2, 0.10 and minority 0.44, 0.21 × 2, 0.13 × 2, 0.10, 0.00. These 5f orbitals are found without spin–orbit coupling, which would mix them, so the real states are combinations of them.", "The electrons with a U may settle in several states, and this is the lowest that a search found in this cell."]}, "run_times": {"relaxation_and_ground_state": ["The learned potential PET-OMat, first guess at the structure, which DFT may not use (7 atoms): 11 s on 4 vCPUs (AMD EPYC).", "r²SCAN+U single point, 12 runs: from 6 s (7 atoms, 64 k-points, spin-polarised, light settings) to 29 s (7 atoms, 64 k-points, spin-polarised) on 4 vCPUs, summing to 2.8 min.", "r²SCAN+U single point (14 atoms, 144 k-points, spin-polarised): 28 s on 16 vCPUs (AMD EPYC).", "r²SCAN+U search for the lowest filling of the orbitals, 2 runs (spin-polarised, light settings): 24 s (14 atoms, 15 k-points) and 28 s (7 atoms, 25 k-points) on 4 vCPUs.", "r²SCAN+U relaxation (7 atoms, 64 k-points, spin-polarised, 6 steps): 28 s on 4 vCPUs (AMD EPYC).", "r²SCAN+U single point with band energies, 2 runs (14 atoms, 144 k-points, spin-polarised): 29 s (bands at 8 k-points) and 32 s (bands at 63 k-points) on 16 vCPUs (AMD EPYC).", "r²SCAN+U single point with band energies (14 atoms, 24 k-points, bands at 10 k-points, spin-polarised): 27 s on 4 vCPUs (AMD EPYC).", "r²SCAN+U+SOC single point with band energies, 2 runs (14 atoms, 24 k-points): 80 s (bands at 10 k-points) and 1.8 min (with a search for the band edges over many further k-points) on 16 vCPUs.", "Together these used 93 vCPU-minutes."]}}